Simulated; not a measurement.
{"formula": "C12H12N2O16Yb2", "space_group": "P-1", "property": "band gap", "method": {"name": "HSE06, without phonons or spin–orbit coupling", "program": "dft", "known_error": "We have no test on such magnets, and in our tests on 44 magnetic insulators of 3d metals HSE06 missed the measured gap by 0.7 eV on average."}, "notes": ["Spin–orbit coupling, which is left out, splits a partly filled f shell, and may change this gap markedly.", "Coordinates of k are in the reciprocal axes of the conventional cell.", "The remaining notes are on the crystal's structure and ground state.", "r²SCAN binds trivalent Yb too weakly, by about 0.6 eV for each Yb atom beyond its usual error, and divalent YbCl₂ by 0.4, in our tests against measurement. It also puts Yb's filled 4f levels too high, which narrows the gap of a compound of divalent Yb or closes it.", "r²SCAN+rVV10 can choose the wrong magnetic order, or give one to a crystal that really has none."], "caution": "The crystal's structure or ground state is in some doubt; see the notes after the results.", "values": {"band_gap_eV": 4.23, "gap_type": "direct", "valence_top_at": "zone-boundary point k = (0, 0, 0.5)", "conduction_bottom_at": "zone-boundary point k = (0, 0, 0.5)", "least_direct_gap_eV": 4.23, "band_gap_with_spin_orbit_eV": null}, "structure": {"cell": {"a": 6.568, "b": 7.71, "c": 9.059, "alpha": 95.75, "beta": 111.7, "gamma": 94.32}, "sites": [["N", "2i", 0.0673, 0.375, 0.4091], ["H", "2i", 0.0178, 0.8289, 0.7823], ["H", "2i", 0.0392, 0.7783, 0.4504], ["H", "2i", 0.063, 0.4357, 0.9044], ["H", "2i", 0.1047, 0.2387, 0.8846], ["H", "2i", 0.2423, 0.2923, 0.2705], ["H", "2i", 0.2491, 0.7394, 0.6285], ["Yb", "2i", 0.3794, 0.7653, 0.2155], ["C", "2i", 0.0983, 0.6787, 0.5287], ["C", "2i", 0.1277, 0.2351, 0.3193], ["C", "2i", 0.1638, 0.5387, 0.4341], ["C", "2i", 0.2401, 0.0994, 0.4229], ["C", "2i", 0.3888, 0.0364, 0.9839], ["C", "2i", 0.4167, 0.5298, 0.9245], ["O", "2i", -0.0003, 0.6835, 0.0988], ["O", "2i", 0.2498, 0.9546, 0.3517], ["O", "2i", 0.28, 0.9892, 0.0633], ["O", "2i", 0.3061, 0.5812, 0.3792], ["O", "2i", 0.2829, 0.6279, 0.9469], ["O", "2i", 0.3136, 0.1381, 0.5725], ["O", "2i", 0.3353, 0.1384, 0.8793], ["O", "2i", 0.4238, 0.4735, 0.7927]], "relaxed_in": "r²SCAN+rVV10", "starting_structure": "a measured one from the Crystallography Open Database"}, "ground_state": {"method": "r²SCAN+rVV10", "program": "dft", "energy_above_hull_meV_per_atom": 118, "band_gap_eV": 0.88, "band_gap_with_spin_orbit_eV": 0.82, "magnetic_order": "antiferromagnetic", "kind_of_order_is_decided_in_this_method": false}, "notes_on_the_results": {"notes": ["The valence bands are as high at Γ, to within 0.01 eV.", "The conduction bands are as low at the zone-boundary point k = (0, 0.5, −0.5), to within 0.01 eV.", "HSE06 with spin–orbit coupling isn't set up here for magnets. The change that the coupling makes in r²SCAN+rVV10 would leave a gap of 4.16 eV, but what it does to this partly filled shell there needn't hold in HSE06.", "The remaining notes are on the crystal's structure and ground state.", "The magnetic order is undecided, since the lowest states are too close to rank with confidence."]}, "run_times": {"this_property": ["HSE06 single point with band energies (44 atoms, 18 k-points, bands at 7 k-points, spin-polarised): 50 min on 16 vCPUs (AMD EPYC)."]}}